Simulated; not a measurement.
{"formula": "CaAuAl", "space_group": "P-62m", "property": "optical response and colour of a metal", "method": {"name": "r²SCAN", "program": "dft", "known_error": "In our tests on 21 metals, its reflectance near 633 nm missed the measured one by 4 percentage points in the median, but by 19 to 28 in copper, TiN and AuAl₂, and in an earlier test by 38 in VN."}, "notes": ["The spectrum is that of independent particles, without local fields or spin–orbit coupling. The free electrons' damping isn't calculated, but taken as 0.1 eV. The transitions between bands are smeared by 0.1 eV, and their lifetimes, which would smooth peaks and dips, are left out.", "A reflectance is a flat surface's at normal incidence, and the colour is that of its mirror reflection in daylight. They and ε are means over polarisations. The film is free-standing and has that mean ε, and the sunlight is AM1.5G. The sphere is far smaller than the wavelength, and a value for a range is a mean over photon energy. The dip is the lowest clear local minimum from 390 to 750 nm, and its place is only rough.", "r²SCAN puts the filled d bands of Au too high, so any transitions from them begin too low, in a true metal by some tenths of an eV.", "The lowest plasmon is taken as the first energy at which ε₁ rises through zero with an ε₂ under 2, or under 5 if that zero is sharp. The strongest peak of energy loss can lie far higher. Over 8 eV ε₁ often grazes zero, so the plasmon can be many eV wide, and another zero could have counted. Its energy hasn't been tested against measurement."], "caution": "The crystal's structure or ground state is in some doubt; see the notes after the results.", "structure": {"cell": {"a": 7.189, "c": 4.279}, "sites": [["Ca", "3f", 0.4169, 0, 0], ["Au", "1a", 0, 0, 0], ["Au", "2d", "1/3", "2/3", 0.5], ["Al", "3g", 0.7666, 0, 0.5]], "relaxed_in": "r²SCAN", "starting_structure": "a calculated one from the Open Quantum Materials Database"}, "values": {"unscreened_plasma_energy_of_free_electrons_eV": 4.72, "least_unscreened_plasma_energy_over_polarisations_eV": 4.65, "polarisation_of_plasmon_and_onset": "none, as they are those of the mean ε", "lowest_plasmon_eV": 12.59, "interband_onset_eV": null, "reflectance_percent": {"450 nm": 55, "550 nm": 58, "633 nm": 50, "650 nm": 52}, "permittivity_at_633_nm": {"ε1": -3.5, "ε2": 11}, "dip_in_reflectance": {"wavelength_nm": 610, "reflectance_percent": 48}, "interband_ε2": {"0.5 eV": 93, "0.75 eV": 55, "1 eV": 24, "1.25 eV": 18, "1.5 eV": 12, "2 eV": 11, "3 eV": 7.3, "5 eV": 4.9}, "plasmonic_quality_−ε1/ε2_at_633_nm": 0.31, "colour_CIELAB": {"L*": 79, "a*": -8, "b*": 0, "C*": 8}, "sunlight_absorbed_by_an_opaque_piece_percent": 36, "daylight_through_a_10_nm_film_percent": 30, "width_of_hyperbolic_range_eV": 0.0, "absorption_of_a_small_sphere_in_water_um2_per_um3": {"400 to 700 nm": 24, "700 to 1350 nm": 6.8}, "mean_interband_ε2_from_800_to_2500_nm": 37}, "ground_state": {"method": "r²SCAN", "program": "dft", "energy_above_hull_meV_per_atom": 53, "magnetic_order": "none"}, "notes_on_the_results": {"notes": ["With the transitions between bands, the lowest plasmon lies at 12.59 eV, where the mean ε₁ rises through zero and ε₂, with the free electrons' part, is 0.71.", "Up to 8 eV, the mean ε₂ of the transitions between bands has a local peak of 16 at 2.2 eV. It is already over 1 at 0.3 eV, the lowest energy that is looked at, so no onset is given. A clear window, in which it stays under 1 just above the plasmon, is looked for only where the plasmon lies under 5 eV.", "At 633 nm, by axis, ε is −6.6 + 13i across c and 2.6 + 7.7i along c. Depending on the polarisation, it reflects 59% across c and 33% along c, a contrast of 27 points by the unrounded values.", "Between 0.5 and 5 eV, a small sphere of it in water absorbs with its most prominent peak at 1.85 eV, where its cross-section for each volume is 16 μm² per μm³ and ε is −0.42 + 8.4i for the polarisation that absorbs most. By 5 eV that cross-section has risen further, to 91. The sphere's plasmon needs ε₁ near −3.5 and a small ε₂.", "From 3.47 eV to 4.56 eV, ε₁ is negative for one polarisation and positive for another, and that is the widest of several such stretches. But to count as hyperbolic it has to be larger in size than ε₂ in both, and no such range is 0.05 eV wide. Within that stretch it comes nearest at 4.24 eV, where ε is −3.1 + 5.2i across c and 3.9 + 7.5i along c.", "The remaining notes are on the crystal's structure and ground state.", "The crystal lies 53 meV per atom above another structure of this formula, one from the Materials Project in space group Pnma."]}, "run_times": {"this_property": ["r²SCAN single point with independent-particle optics (9 atoms, 360 k-points, 120 bands, k·p interpolation between the k-points): 1.9 min on 4 vCPUs (Intel Xeon)."]}}